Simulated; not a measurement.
{"formula": "CaHfSi2O7", "space_group": "C2", "property": "Bader charges", "method": {"name": "r²SCAN, with Bader's analysis of the density", "program": "our DFT code", "known_error": "In our tests on over 100 crystals, our DFT code's and VASP's mean charges of an element differed by 0.01 e in the median, and by about 0.3 e at most, in perchlorates, where our DFT code's match a calculation with all the electrons."}, "notes": ["Sites are numbered by element in the order of the structure's list, and are given only where an element's atoms differ by 0.05 e or more.", "A Bader charge is not an oxidation state: in a salt it's usually smaller, and in an alloy it also counts how the atoms share the space.", "Our own script averages the atoms' charges, and gives any maximum of the density on a bond between two like atoms of a non-metal or metalloid to those atoms.", "The values leave out spin–orbit coupling.", "The remaining notes are on the crystal's structure and ground state.", "The gap in r²SCAN is typically 20 to 30% too narrow, by our tests."], "structure": {"cell": {"a": 6.847, "b": 8.626, "c": 4.679, "beta": 101.55}, "sites": [["Ca", "2a", 0, 0, 0], ["Hf", "2a", 0, 0.6081, 0], ["Si", "4c", 0.2127, 0.2841, 0.4188], ["O", "2b", 0, 0.2288, 0.5], ["O", "4c", 0.1249, 0.7915, 0.2793], ["O", "4c", 0.1874, 0.4464, 0.2377], ["O", "4c", 0.2336, 0.6452, 0.7883]], "relaxed_in": "r²SCAN", "starting_structure": "a calculated one from the Open Quantum Materials Database"}, "values": {"mean_charges_e": {"Ca": 1.64, "Hf": 2.79, "Si": 3.33, "O": -1.58}, "charges_of_unlike_sites_e": {"O1": -1.7, "O2": -1.57, "O3": -1.57, "O4": -1.56}, "mean_basin_volumes_Å3": {"Ca": 12.1, "Hf": 10.2, "Si": 2.8, "O": 15.4}}, "ground_state": {"method": "r²SCAN", "program": "our DFT code", "energy_above_hull_meV_per_atom": 1, "magnetic_order": "none"}, "run_times": {"this_property": ["Our DFT code, r²SCAN single point with Bader charges (11 atoms, 288 k-points): 17 s on 4 vCPUs (AMD EPYC)."]}}